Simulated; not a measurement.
{"formula": "Bi2(CO3)3", "space_group": "I2_13", "property": "vacancy", "of": {"defect": "O vacancy", "site": ["O", "24c", 0.0006, 0.1307, 0.2668], "charge": 0}, "method": {"name": "r²SCAN supercell, relaxed in a fixed cell", "program": "dft", "known_error": "In 25 pure metals the vacancy's energy was 0.3 eV from the measured one on average and up to 1.1 eV off, and O's in twelve oxides 0.8 eV and up to 1.9; no alloy or metallic compound was checked, and of magnetic compounds only two oxides, whose O vacancies were 0.3 and 0.9 eV too high."}, "notes": ["It is in a supercell of 112 atoms that repeats every 13.3 Å.", "In the compound the chemical potential of O is at most its element's, and wherever it is lower, the vacancy costs less by as much.", "Only the neutral defect was calculated, though in a crystal with a gap a charged one may cost less.", "An element's sites are numbered in the order in which the structure lists them.", "The values leave out spin–orbit coupling.", "The remaining notes are on the crystal's structure and ground state.", "With spin–orbit coupling a gap in r²SCAN is usually too narrow, so it needn't be nearer the real one than the gap without."], "structure": {"cell": {"a": 9.42}, "sites": [["Bi", "8a", 0.0311, 0.0311, 0.0311], ["C", "12b", 0.3332, 0, 0.25], ["O", "12b", 0.4684, 0, 0.25], ["O", "24c", 0.0006, 0.1307, 0.2668]], "relaxed_in": "r²SCAN", "starting_structure": "a guess, made by putting other elements into another crystal's structure, and relaxing or resizing it with learned potentials"}, "values": {"formation_energy_with_its_atom_put_in_its_element_eV": 3.84, "the_same_with_no_atom_moved_eV": 4.71, "element_as": "O₂ molecules", "change_of_net_moment_muB": 0.0}, "ground_state": {"method": "r²SCAN", "program": "dft", "energy_above_hull_meV_per_atom": 0, "magnetic_order": "none"}, "notes_on_the_results": {"notes": ["Of the sites that DFT relaxed, the cheapest is O2.", "Relaxing moves the nearest atom, C, by 0.50 Å inwards. The distances that shorten by 0.4 Å or more, to under 3.6 Å, are 1 Bi–C from 3.53 to 2.48 Å, 1 Bi–O from 3.89 to 3.26 Å, 1 Bi–O from 4.62 to 3.37 Å, 1 C–O from 3.71 to 3.21 Å, 1 C–O from 3.93 to 3.31 Å, 1 C–C from 4.00 to 3.54 Å and 3 more, which may include new bonds. One further O atom moves by 1.0 Å.", "The crystal's gap in r²SCAN is 4.38 eV, and the vacancy leaves 2.0 electrons in it, about 0.6 eV above the valence band.", "The vacancy is set against the supercell relaxed without it, which lies 0.04 eV under the undistorted crystal. A learned potential (PET-OMat) gave DFT its first guesses. It also pushed the atoms around this vacancy to look for other minima, and the lowest that it reached in that way led DFT to the form that counts. Such a search can miss a still lower one. From the undistorted crystal, DFT reached the same energy. Also relaxed: O2 from its first guess, 0.21 eV higher (its largest move is O's 1.60 Å, its shortest new contact is Bi–C at 2.39 Å and its highest filled level lies about 1.1 eV above the valence band); O1, 0.70 eV higher (its largest move is C's 0.08 Å and its highest filled level lies about 1.3 eV above the valence band).", "The remaining notes are on the crystal's structure and ground state.", "Without spin–orbit coupling, a wide gap in r²SCAN of an oxide of Bi is typically within about 10% of the measured edge of absorption."]}, "run_times": {"this_property": ["The learned potential PET-OMat, relaxations of a supercell with a vacancy (111 atoms, 2 defect positions): 4.5 min on 16 vCPUs (Intel Xeon).", "r²SCAN relaxation in a fixed cell, 5 runs (4 k-points): from 34 s (111 atoms, 9 steps) to 2.0 min (111 atoms, 20 steps) on 16 vCPUs (AMD EPYC), summing to 5.9 min.", "r²SCAN single point, 12 runs: from 16 s (111 atoms, 4 k-points) to 43 s (112 atoms, 2×2×2 k-mesh) on 16 vCPUs (AMD EPYC), summing to 6.9 min.", "r²SCAN single point, 2 runs (28 atoms): 10 s (16 k-points) and 12 s (32 k-points) on 4 vCPUs (AMD EPYC).", "Together these used 4.6 vCPU-hours.", "Its runs, timed or not, include those on the perfect crystal, but not any shared ones behind its element's energy."]}}